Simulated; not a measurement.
{"material": "amorphous B₀.₈Mg₀.₂O₁.₂N₀.₁₃ on GaN", "family": "amorphous insulators on GaN and silicon carbide", "design": {"channel": "GaN", "host": "B", "guest": "Mg", "share": 0.2, "nitrogen": 0.1}, "what": "one periodic stack of amorphous B₀.₈Mg₀.₂O₁.₂N₀.₁₃ and GaN(0001), with two interfaces", "formula": "Ga120Mg12B49H18N129O81", "method": "Quenched from the melt with the learned potential PET-MAD, and partly relaxed in r²SCAN with the channel's inner planes held. The barriers use this stack's line-up, HSE06 edges for the channel, and dielectric-dependent PBE0 edges for the vibrating glass. The channel is two mirrored halves, whose backs are capped with hydrogen and face each other across a gap.", "check_against_measurements": {"summary": "Barriers for holes were compared with 18 photoemission values from three groups, mostly of simple oxides on GaN. A change of insulator within one group's values was 0.63 eV off, against 1.03 eV for predicting no change, but among the metal oxides alone it was hardly better than predicting no change. Barriers for electrons failed the same check (1.6 eV off, no better than no change), and oxynitrides, the interface's own dipole and the other properties are unchecked.", "properties": {"barrier for holes": {"bar": "missed, with an error in a change of 0.63 eV, where 0.5 was allowed and predicting no change gives 1.03", "least_change_taken_as_resolved": "0.65 eV"}}, "failed": {"barrier for electrons": "an error in a change of 1.63 eV, against a bar of 0.50 and 1.60 for predicting no change"}}, "known_limit": "Against 12 measured cases on GaN and SiC, ten of this method's conduction edges were within about 0.8 eV, as often high as low. MgO's was about 3 eV too low, and that of an oxide of Al and Ti 1.5 eV too high. So a change in the barrier for electrons between insulators was no better than predicting none.", "caveats": ["By our own rule, a cell is partly crystallised if its cations' strongest Bragg peak is over half a perfect crystal's. Glassy ones have 0.15 to 0.4 of it, and some lie between.", "The hybrid's gaps of these glasses can miss those of real films by about 2 eV either way. Silica's is 9.9 eV against a measured 8.9 (Afanas'ev and Stesmans, 2000), and MgO's barriers on GaN are 2.3 eV for holes and 0.1 for electrons, against a measured 1.2 and 2.8 (Supardan and colleagues, 2019)."], "quench_ps": 13.8, "partly_crystallised": false, "strongest_bragg_peak_of_the_cations": 0.128, "barriers_ev": {"electrons": 4.072, "holes": 1.008}, "r2scan_gap_at_one_k_point_ev": 1.205, "largest_force_left_ev_angstrom": 0.111, "structure_from_learned_potential": {"lattice_angstrom": [[9.567, 5.524, 0.0], [-9.567, 5.524, 0.0], [0.0, 0.0, 49.306]], "sites_fractional": [["Ga", 0.9998, 0.4921, 0.5703], ["Ga", 0.1658, 0.8288, 0.566], ["Ga", 0.0061, 0.9995, 0.5685], ["Ga", 0.1675, 0.3357, 0.5675], ["Ga", 0.3317, 0.6728, 0.5701], ["Ga", 0.3306, 0.165, 0.5688], ["Ga", 0.5046, 0.5085, 0.5689], ["Ga", 0.6693, 0.8384, 0.5698], ["Ga", 0.5004, 0.0045, 0.5673], ["Ga", 0.6632, 0.3273, 0.5691], ["Ga", 0.8282, 0.6644, 0.5676], ["Ga", 0.8305, 0.1623, 0.5669], ["N", 0.1627, 0.659, 0.5555], ["N", 0.3304, 0.999, 0.5548], ["N", 0.1669, 0.1686, 0.5555], ["N", 0.3361, 0.5067, 0.5572], ["N", 0.5014, 0.8354, 0.5568], ["N", 0.498, 0.3358, 0.5572], ["N", 0.6682, 0.6734, 0.5549], ["N", 0.8381, 0.9975, 0.5561], ["N", 0.6679, 0.1667, 0.5542], ["N", 0.833, 0.497, 0.5577], ["N", 0.9981, 0.8291, 0.5556], ["N", 0.9972, 0.3293, 0.5552], ["Ga", 0.1662, 0.6646, 0.5161], ["Ga", 0.3333, 0.0004, 0.5157], ["Ga", 0.1667, 0.1668, 0.5161], ["Ga", 0.3342, 0.5016, 0.5168], ["Ga", 0.5004, 0.8333, 0.5167], ["Ga", 0.4997, 0.3337, 0.5169], ["Ga", 0.6668, 0.668, 0.5159], ["Ga", 0.8338, 0.999, 0.5163], ["Ga", 0.6669, 0.1669, 0.5155], ["Ga", 0.8337, 0.4991, 0.517], ["Ga", 0.9994, 0.8328, 0.5159], ["Ga", 0.9995, 0.3331, 0.516], ["N", 0.0, 0.5, 0.5034], ["N", 0.1667, 0.8333, 0.5034], ["N", 0.0, 0.0, 0.5034], ["N", 0.1667, 0.3333, 0.5034], ["N", 0.3333, 0.6667, 0.5034], ["N", 0.3333, 0.1667, 0.5034], ["N", 0.5, 0.5, 0.5034], ["N", 0.6667, 0.8333, 0.5034], ["N", 0.5, 0.0, 0.5034], ["N", 0.6667, 0.3333, 0.5034], ["N", 0.8333, 0.6667, 0.5034], ["N", 0.8333, 0.1667, 0.5034], ["Ga", 0.0, 0.5, 0.4637], ["Ga", 0.1667, 0.8333, 0.4637], ["Ga", 0.0, 0.0, 0.4637], ["Ga", 0.1667, 0.3333, 0.4637], ["Ga", 0.3333, 0.6667, 0.4637], ["Ga", 0.3333, 0.1667, 0.4637], ["Ga", 0.5, 0.5, 0.4637], ["Ga", 0.6667, 0.8333, 0.4637], ["Ga", 0.5, 0.0, 0.4637], ["Ga", 0.6667, 0.3333, 0.4637], ["Ga", 0.8333, 0.6667, 0.4637], ["Ga", 0.8333, 0.1667, 0.4637], ["N", 0.1667, 0.6667, 0.4507], ["N", 0.3333, 1.0, 0.4507], ["N", 0.1667, 0.1667, 0.4507], ["N", 0.3333, 0.5, 0.4507], ["N", 0.5, 0.8333, 0.4507], ["N", 0.5, 0.3333, 0.4507], ["N", 0.6667, 0.6667, 0.4507], ["N", 0.8333, 1.0, 0.4507], ["N", 0.6667, 0.1667, 0.4507], ["N", 0.8333, 0.5, 0.4507], ["N", 0.0, 0.8333, 0.4507], ["N", 1.0, 0.3333, 0.4507], ["Ga", 0.1667, 0.6667, 0.411], ["Ga", 0.3333, 1.0, 0.411], ["Ga", 0.1667, 0.1667, 0.411], ["Ga", 0.3333, 0.5, 0.411], ["Ga", 0.5, 0.8333, 0.411], ["Ga", 0.5, 0.3333, 0.411], ["Ga", 0.6667, 0.6667, 0.411], ["Ga", 0.8333, 1.0, 0.411], ["Ga", 0.6667, 0.1667, 0.411], ["Ga", 0.8333, 0.5, 0.411], ["Ga", 0.0, 0.8333, 0.411], ["Ga", 1.0, 0.3333, 0.411], ["N", 0.0, 0.5, 0.398], ["N", 0.1667, 0.8333, 0.398], ["N", 0.0, 0.0, 0.398], ["N", 0.1667, 0.3333, 0.398], ["N", 0.3333, 0.6667, 0.398], ["N", 0.3333, 0.1667, 0.398], ["N", 0.5, 0.5, 0.398], ["N", 0.6667, 0.8333, 0.398], ["N", 0.5, 0.0, 0.398], ["N", 0.6667, 0.3333, 0.398], ["N", 0.8333, 0.6667, 0.398], ["N", 0.8333, 0.1667, 0.398], ["Ga", 0.0, 0.5, 0.3584], ["Ga", 0.1667, 0.8333, 0.3584], ["Ga", 0.0, 0.0, 0.3584], ["Ga", 0.1667, 0.3333, 0.3584], ["Ga", 0.3333, 0.6667, 0.3584], ["Ga", 0.3333, 0.1667, 0.3584], ["Ga", 0.5, 0.5, 0.3584], ["Ga", 0.6667, 0.8333, 0.3584], ["Ga", 0.5, 0.0, 0.3584], ["Ga", 0.6667, 0.3333, 0.3584], ["Ga", 0.8333, 0.6667, 0.3584], ["Ga", 0.8333, 0.1667, 0.3584], ["N", 0.1667, 0.6667, 0.3454], ["N", 0.3333, 1.0, 0.3454], ["N", 0.1667, 0.1667, 0.3454], ["N", 0.3333, 0.5, 0.3454], ["N", 0.5, 0.8333, 0.3454], ["N", 0.5, 0.3333, 0.3454], ["N", 0.6667, 0.6667, 0.3454], ["N", 0.8333, 1.0, 0.3454], ["N", 0.6667, 0.1667, 0.3454], ["N", 0.8333, 0.5, 0.3454], ["N", 0.0, 0.8333, 0.3454], ["N", 1.0, 0.3333, 0.3454], ["H", 0.3333, 1.0, 0.3247], ["H", 0.1667, 0.1667, 0.3247], ["H", 0.3333, 0.5, 0.3247], ["H", 0.5, 0.8333, 0.3247], ["H", 0.6667, 0.6667, 0.3247], ["H", 0.6667, 0.1667, 0.3247], ["H", 0.8333, 0.5, 0.3247], ["H", 0.0, 0.8333, 0.3247], ["H", 1.0, 0.3333, 0.3247], ["Ga", 0.0021, 0.5176, 0.9987], ["Ga", 0.1789, 0.8408, 0.0015], ["Ga", 0.0009, 0.0008, 0.9962], ["Ga", 0.1658, 0.34, 0.9976], ["Ga", 0.3357, 0.6672, 0.0018], ["Ga", 0.3383, 0.1811, 0.9981], ["Ga", 0.5008, 0.5048, 0.004], ["Ga", 0.6666, 0.8379, 0.003], ["Ga", 0.5022, 0.0022, 0.0027], ["Ga", 0.6665, 0.3225, 0.9996], ["Ga", 0.8265, 0.6682, 0.0004], ["Ga", 0.8426, 0.169, 0.0007], ["N", 0.171, 0.6704, 0.0139], ["N", 0.3382, 0.0136, 0.0126], ["N", 0.1663, 0.1706, 0.0108], ["N", 0.3326, 0.5001, 0.0148], ["N", 0.4982, 0.8348, 0.0144], ["N", 0.507, 0.338, 0.013], ["N", 0.6648, 0.6703, 0.0153], ["N", 0.8392, 0.0014, 0.0134], ["N", 0.6737, 0.1636, 0.0144], ["N", 0.8272, 0.4992, 0.0117], ["N", 0.0022, 0.8344, 0.011], ["N", 0.0017, 0.3461, 0.0118], ["Ga", 0.1667, 0.6661, 0.0531], ["Ga", 0.3339, 0.0025, 0.0527], ["Ga", 0.1664, 0.1674, 0.0513], ["Ga", 0.3322, 0.4993, 0.0535], ["Ga", 0.4995, 0.8331, 0.0536], ["Ga", 0.5009, 0.333, 0.0528], ["Ga", 0.6666, 0.6669, 0.054], ["Ga", 0.8353, 0.0009, 0.0527], ["Ga", 0.6684, 0.1666, 0.0534], ["Ga", 0.8324, 0.4993, 0.0521], ["Ga", 0.0, 0.8344, 0.0518], ["Ga", 0.0011, 0.3358, 0.0518], ["N", 0.0, 0.5, 0.0657], ["N", 0.1667, 0.8333, 0.0657], ["N", 0.0, 0.0, 0.0657], ["N", 0.1667, 0.3333, 0.0657], ["N", 0.3333, 0.6667, 0.0657], ["N", 0.3333, 0.1667, 0.0657], ["N", 0.5, 0.5, 0.0657], ["N", 0.6667, 0.8333, 0.0657], ["N", 0.5, 0.0, 0.0657], ["N", 0.6667, 0.3333, 0.0657], ["N", 0.8333, 0.6667, 0.0657], ["N", 0.8333, 0.1667, 0.0657], ["Ga", 0.0, 0.5, 0.1053], ["Ga", 0.1667, 0.8333, 0.1053], ["Ga", 0.0, 0.0, 0.1053], ["Ga", 0.1667, 0.3333, 0.1053], ["Ga", 0.3333, 0.6667, 0.1053], ["Ga", 0.3333, 0.1667, 0.1053], ["Ga", 0.5, 0.5, 0.1053], ["Ga", 0.6667, 0.8333, 0.1053], ["Ga", 0.5, 0.0, 0.1053], ["Ga", 0.6667, 0.3333, 0.1053], ["Ga", 0.8333, 0.6667, 0.1053], ["Ga", 0.8333, 0.1667, 0.1053], ["N", 0.1667, 0.6667, 0.1183], ["N", 0.3333, 1.0, 0.1183], ["N", 0.1667, 0.1667, 0.1183], ["N", 0.3333, 0.5, 0.1183], ["N", 0.5, 0.8333, 0.1183], ["N", 0.5, 0.3333, 0.1183], ["N", 0.6667, 0.6667, 0.1183], ["N", 0.8333, 1.0, 0.1183], ["N", 0.6667, 0.1667, 0.1183], ["N", 0.8333, 0.5, 0.1183], ["N", 0.0, 0.8333, 0.1183], ["N", 1.0, 0.3333, 0.1183], ["Ga", 0.1667, 0.6667, 0.158], ["Ga", 0.3333, 1.0, 0.158], ["Ga", 0.1667, 0.1667, 0.158], ["Ga", 0.3333, 0.5, 0.158], ["Ga", 0.5, 0.8333, 0.158], ["Ga", 0.5, 0.3333, 0.158], ["Ga", 0.6667, 0.6667, 0.158], ["Ga", 0.8333, 1.0, 0.158], ["Ga", 0.6667, 0.1667, 0.158], ["Ga", 0.8333, 0.5, 0.158], ["Ga", 0.0, 0.8333, 0.158], ["Ga", 1.0, 0.3333, 0.158], ["N", 0.0, 0.5, 0.171], ["N", 0.1667, 0.8333, 0.171], ["N", 0.0, 0.0, 0.171], ["N", 0.1667, 0.3333, 0.171], ["N", 0.3333, 0.6667, 0.171], ["N", 0.3333, 0.1667, 0.171], ["N", 0.5, 0.5, 0.171], ["N", 0.6667, 0.8333, 0.171], ["N", 0.5, 0.0, 0.171], ["N", 0.6667, 0.3333, 0.171], ["N", 0.8333, 0.6667, 0.171], ["N", 0.8333, 0.1667, 0.171], ["Ga", 0.0, 0.5, 0.2107], ["Ga", 0.1667, 0.8333, 0.2107], ["Ga", 0.0, 0.0, 0.2107], ["Ga", 0.1667, 0.3333, 0.2107], ["Ga", 0.3333, 0.6667, 0.2107], ["Ga", 0.3333, 0.1667, 0.2107], ["Ga", 0.5, 0.5, 0.2107], ["Ga", 0.6667, 0.8333, 0.2107], ["Ga", 0.5, 0.0, 0.2107], ["Ga", 0.6667, 0.3333, 0.2107], ["Ga", 0.8333, 0.6667, 0.2107], ["Ga", 0.8333, 0.1667, 0.2107], ["N", 0.1667, 0.6667, 0.2237], ["N", 0.3333, 1.0, 0.2237], ["N", 0.1667, 0.1667, 0.2237], ["N", 0.3333, 0.5, 0.2237], ["N", 0.5, 0.8333, 0.2237], ["N", 0.5, 0.3333, 0.2237], ["N", 0.6667, 0.6667, 0.2237], ["N", 0.8333, 1.0, 0.2237], ["N", 0.6667, 0.1667, 0.2237], ["N", 0.8333, 0.5, 0.2237], ["N", 0.0, 0.8333, 0.2237], ["N", 1.0, 0.3333, 0.2237], ["H", 0.3333, 1.0, 0.2444], ["H", 0.1667, 0.1667, 0.2444], ["H", 0.3333, 0.5, 0.2444], ["H", 0.5, 0.8333, 0.2444], ["H", 0.6667, 0.6667, 0.2444], ["H", 0.6667, 0.1667, 0.2444], ["H", 0.8333, 0.5, 0.2444], ["H", 0.0, 0.8333, 0.2444], ["H", 1.0, 0.3333, 0.2444], ["O", 0.8263, 0.0592, 0.8559], ["O", 0.3309, 0.7812, 0.6969], ["B", 0.69, 0.2009, 0.9077], ["O", 0.2085, 0.8197, 0.9648], ["B", 0.2732, 0.6158, 0.8494], ["O", 0.0886, 0.1258, 0.7761], ["O", 0.2958, 0.5542, 0.6844], ["B", 0.1723, 0.0399, 0.6168], ["O", 0.2519, 0.2312, 0.6668], ["O", 0.3587, 0.0855, 0.7819], ["O", 0.9879, 0.5998, 0.9641], ["O", 0.289, 0.7378, 0.9071], ["B", 0.4803, 0.2998, 0.7251], ["O", 0.5242, 0.0184, 0.7001], ["O", 0.2375, 0.5524, 0.8749], ["O", 0.7715, 0.9623, 0.8112], ["Mg", 0.5397, 0.4293, 0.7811], ["O", 0.6618, 0.5346, 0.6928], ["B", 0.7672, 0.1721, 0.7522], ["N", 0.1958, 0.3992, 0.9611], ["B", 0.2386, 0.4153, 0.8195], ["Mg", 0.0422, 0.3648, 0.936], ["Mg", 0.5198, 0.7081, 0.6319], ["O", 0.8296, 0.7773, 0.6811], ["N", 0.5679, 0.4287, 0.7387], ["O", 0.6967, 0.736, 0.9256], ["B", 0.3493, 0.1748, 0.7643], ["B", 0.8289, 0.975, 0.8349], ["O", 0.5511, 0.2345, 0.8597], ["Mg", 0.8926, 0.0383, 0.7809], ["O", 0.7565, 0.6711, 0.9656], ["B", 0.1447, 0.2329, 0.6817], ["O", 0.3146, 0.9763, 0.6812], ["N", 0.0667, 0.5131, 0.9095], ["O", 0.6902, 0.3245, 0.9066], ["O", 0.1858, 0.3572, 0.7951], ["O", 0.1644, 0.7864, 0.8008], ["B", 0.4563, 0.153, 0.8035], ["Mg", 0.1356, 0.6939, 0.715], ["B", 0.983, 0.5273, 0.6274], ["B", 0.1579, 0.0906, 0.6631], ["O", 0.3853, 0.9961, 0.8715], ["O", 0.1584, 0.3443, 0.6042], ["O", 0.2905, 0.8465, 0.6426], ["B", 0.4696, 0.376, 0.9532], ["O", 0.4958, 0.0317, 0.6034], ["B", 0.9726, 0.5502, 0.9042], ["O", 0.9044, 0.9071, 0.8414], ["N", 0.9999, 0.0149, 0.957], ["B", 0.7016, 0.7471, 0.9541], ["O", 0.4349, 0.0601, 0.8248], ["O", 0.8092, 0.2598, 0.66], ["O", 0.8022, 0.0435, 0.6464], ["B", 0.241, 0.2274, 0.8468], ["B", 0.0738, 0.738, 0.9565], ["O", 0.9008, 0.175, 0.9646], ["B", 0.8342, 0.8008, 0.7402], ["Mg", 0.4176, 0.8149, 0.9396], ["O", 0.933, 0.8879, 0.7215], ["Mg", 0.8196, 0.6442, 0.9304], ["B", 0.3949, 0.9255, 0.6925], ["B", 0.6753, 0.618, 0.6188], ["O", 0.3203, 0.2008, 0.8652], ["O", 0.9687, 0.6111, 0.642], ["O", 0.856, 0.1892, 0.769], ["B", 0.2605, 0.9372, 0.656], ["Mg", 0.8337, 0.963, 0.6836], ["O", 0.2434, 0.5357, 0.8265], ["O", 0.0093, 0.802, 0.9429], ["O", 0.125, 0.3209, 0.6958], ["N", 0.1666, 0.988, 0.6459], ["O", 0.5743, 0.1476, 0.6442], ["B", 0.058, 0.9518, 0.9378], ["O", 0.0087, 0.2731, 0.6411], ["B", 0.76, 0.0098, 0.6186], ["B", 0.3752, 0.698, 0.6818], ["O", 0.9682, 0.1697, 0.9217], ["B", 0.5674, 0.1564, 0.6161], ["B", 0.6447, 0.0496, 0.7133], ["B", 0.705, 0.7394, 0.7802], ["B", 0.17, 0.4672, 0.6977], ["B", 0.8711, 0.1944, 0.648], ["O", 0.2921, 0.1322, 0.6054], ["O", 0.5494, 0.5768, 0.6045], ["N", 0.7946, 0.8427, 0.7637], ["B", 0.1715, 0.7838, 0.7756], ["O", 0.0437, 0.0821, 0.6781], ["O", 0.3909, 0.2452, 0.9618], ["O", 0.6378, 0.2877, 0.6052], ["N", 0.7802, 0.1654, 0.8922], ["O", 0.8883, 0.593, 0.8999], ["O", 0.1601, 0.7999, 0.6033], ["O", 0.6621, 0.8303, 0.9658], ["B", 0.6071, 0.3902, 0.684], ["O", 0.5531, 0.8295, 0.9088], ["O", 0.6192, 0.6275, 0.7914], ["O", 0.0932, 0.5066, 0.7107], ["O", 0.5487, 0.2875, 0.802], ["N", 0.0074, 0.4503, 0.6094], ["O", 0.3803, 0.1792, 0.7373], ["O", 0.37, 0.6517, 0.9641], ["B", 0.0602, 0.3549, 0.6179], ["B", 0.2055, 0.6076, 0.8973], ["O", 0.6804, 0.8749, 0.6092], ["B", 0.7214, 0.6499, 0.6715], ["O", 0.4557, 0.4906, 0.9638], ["O", 0.0386, 0.9763, 0.6057], ["O", 0.804, 0.6654, 0.6054], ["B", 0.0446, 0.9759, 0.8446], ["Mg", 0.2604, 0.8773, 0.8337], ["O", 0.5009, 0.2874, 0.6975], ["B", 0.4954, 0.0886, 0.8528], ["B", 0.9564, 0.1107, 0.949], ["Mg", 0.9882, 0.7851, 0.6263], ["O", 0.3309, 0.2846, 0.7743], ["O", 0.6, 0.1024, 0.9258], ["O", 0.657, 0.2516, 0.9646], ["B", 0.8496, 0.0971, 0.9054], ["O", 0.7755, 0.6597, 0.7331], ["O", 0.3348, 0.7234, 0.6075], ["O", 0.4854, 0.7601, 0.666], ["O", 0.12, 0.9157, 0.8518], ["O", 0.5859, 0.4222, 0.9361], ["O", 0.2974, 0.3586, 0.8368], ["O", 0.3303, 0.7548, 0.8475], ["Mg", 0.4413, 0.8575, 0.8793], ["O", 0.6037, 0.0458, 0.8549], ["O", 0.1111, 0.1233, 0.8406], ["O", 0.1733, 0.7743, 0.7502], ["N", 0.6638, 0.6295, 0.6466], ["B", 0.5878, 0.1236, 0.9531], ["B", 0.592, 0.3629, 0.9117], ["O", 0.0261, 0.7588, 0.6966], ["O", 0.8029, 0.9566, 0.9063], ["O", 0.7361, 0.0114, 0.7079], ["B", 0.6647, 0.5417, 0.7241], ["B", 0.6842, 0.2558, 0.6566], ["B", 0.4641, 0.2699, 0.8708], ["B", 0.3313, 0.511, 0.9612], ["B", 0.2665, 0.7914, 0.617], ["B", 0.1926, 0.249, 0.7821], ["O", 0.8083, 0.1278, 0.6038], ["O", 0.6842, 0.3737, 0.6653], ["O", 0.1369, 0.0103, 0.9168], ["O", 0.5049, 0.9951, 0.9652], ["B", 0.9394, 0.8017, 0.7009], ["O", 0.5011, 0.3581, 0.8928], ["Mg", 0.2261, 0.0072, 0.8843], ["B", 0.6777, 0.8425, 0.9125], ["B", 0.7337, 0.0953, 0.8655], ["O", 0.6698, 0.1483, 0.7349]]}, "structure_after_r2scan": {"lattice_angstrom": [[9.567, 5.524, 0.0], [-9.567, 5.524, 0.0], [0.0, 0.0, 49.306]], "sites_fractional": [["Ga", 0.9991, 0.4904, 0.5706], ["Ga", 0.1648, 0.8265, 0.5664], ["Ga", 0.005, 0.9972, 0.5689], ["Ga", 0.1671, 0.3342, 0.5677], ["Ga", 0.3308, 0.6702, 0.5702], ["Ga", 0.3295, 0.1628, 0.5691], ["Ga", 0.5033, 0.5069, 0.569], ["Ga", 0.6675, 0.8356, 0.5702], ["Ga", 0.4991, 0.002, 0.5676], ["Ga", 0.6618, 0.3249, 0.5694], ["Ga", 0.8268, 0.6628, 0.5682], ["Ga", 0.829, 0.1601, 0.567], ["N", 0.162, 0.6573, 0.5555], ["N", 0.3292, 0.997, 0.5549], ["N", 0.1658, 0.1667, 0.5556], ["N", 0.3353, 0.505, 0.5569], ["N", 0.5005, 0.8335, 0.5567], ["N", 0.497, 0.3341, 0.5572], ["N", 0.6678, 0.6718, 0.5549], ["N", 0.837, 0.9952, 0.5563], ["N", 0.6665, 0.1647, 0.5542], ["N", 0.8318, 0.4953, 0.5579], ["N", 0.9973, 0.8271, 0.5558], ["N", 0.9962, 0.3274, 0.5553], ["Ga", 0.1661, 0.6646, 0.5162], ["Ga", 0.3331, 0.0001, 0.5159], ["Ga", 0.1665, 0.1666, 0.5163], ["Ga", 0.3342, 0.5015, 0.5169], ["Ga", 0.5003, 0.8332, 0.5168], ["Ga", 0.4995, 0.3335, 0.517], ["Ga", 0.667, 0.668, 0.516], ["Ga", 0.8338, 0.9987, 0.5165], ["Ga", 0.6667, 0.1667, 0.5156], ["Ga", 0.8336, 0.4991, 0.5173], ["Ga", 0.9993, 0.8325, 0.5162], ["Ga", 0.9994, 0.3329, 0.5162], ["N", 0.0, 0.5, 0.5034], ["N", 0.1667, 0.8333, 0.5034], ["N", 0.0, 0.0, 0.5034], ["N", 0.1667, 0.3333, 0.5034], ["N", 0.3333, 0.6667, 0.5034], ["N", 0.3333, 0.1667, 0.5034], ["N", 0.5, 0.5, 0.5034], ["N", 0.6667, 0.8333, 0.5034], ["N", 0.5, 0.0, 0.5034], ["N", 0.6667, 0.3333, 0.5034], ["N", 0.8333, 0.6667, 0.5034], ["N", 0.8333, 0.1667, 0.5034], ["Ga", 0.0, 0.5, 0.4637], ["Ga", 0.1667, 0.8333, 0.4637], ["Ga", 0.0, 0.0, 0.4637], ["Ga", 0.1667, 0.3333, 0.4637], ["Ga", 0.3333, 0.6667, 0.4637], ["Ga", 0.3333, 0.1667, 0.4637], ["Ga", 0.5, 0.5, 0.4637], ["Ga", 0.6667, 0.8333, 0.4637], ["Ga", 0.5, 0.0, 0.4637], ["Ga", 0.6667, 0.3333, 0.4637], ["Ga", 0.8333, 0.6667, 0.4637], ["Ga", 0.8333, 0.1667, 0.4637], ["N", 0.1667, 0.6667, 0.4507], ["N", 0.3333, 1.0, 0.4507], ["N", 0.1667, 0.1667, 0.4507], ["N", 0.3333, 0.5, 0.4507], ["N", 0.5, 0.8333, 0.4507], ["N", 0.5, 0.3333, 0.4507], ["N", 0.6667, 0.6667, 0.4507], ["N", 0.8333, 1.0, 0.4507], ["N", 0.6667, 0.1667, 0.4507], ["N", 0.8333, 0.5, 0.4507], ["N", 0.0, 0.8333, 0.4507], ["N", 1.0, 0.3333, 0.4507], ["Ga", 0.1667, 0.6667, 0.411], ["Ga", 0.3333, 1.0, 0.411], ["Ga", 0.1667, 0.1667, 0.411], ["Ga", 0.3333, 0.5, 0.411], ["Ga", 0.5, 0.8333, 0.411], ["Ga", 0.5, 0.3333, 0.411], ["Ga", 0.6667, 0.6667, 0.411], ["Ga", 0.8333, 1.0, 0.411], ["Ga", 0.6667, 0.1667, 0.411], ["Ga", 0.8333, 0.5, 0.411], ["Ga", 0.0, 0.8333, 0.411], ["Ga", 1.0, 0.3333, 0.411], ["N", 0.0, 0.5, 0.398], ["N", 0.1667, 0.8333, 0.398], ["N", 0.0, 0.0, 0.398], ["N", 0.1667, 0.3333, 0.398], ["N", 0.3333, 0.6667, 0.398], ["N", 0.3333, 0.1667, 0.398], ["N", 0.5, 0.5, 0.398], ["N", 0.6667, 0.8333, 0.398], ["N", 0.5, 0.0, 0.398], ["N", 0.6667, 0.3333, 0.398], ["N", 0.8333, 0.6667, 0.398], ["N", 0.8333, 0.1667, 0.398], ["Ga", 0.0, 0.5, 0.3584], ["Ga", 0.1667, 0.8333, 0.3584], ["Ga", 0.0, 0.0, 0.3584], ["Ga", 0.1667, 0.3333, 0.3584], ["Ga", 0.3333, 0.6667, 0.3584], ["Ga", 0.3333, 0.1667, 0.3584], ["Ga", 0.5, 0.5, 0.3584], ["Ga", 0.6667, 0.8333, 0.3584], ["Ga", 0.5, 0.0, 0.3584], ["Ga", 0.6667, 0.3333, 0.3584], ["Ga", 0.8333, 0.6667, 0.3584], ["Ga", 0.8333, 0.1667, 0.3584], ["N", 0.1667, 0.6667, 0.3454], ["N", 0.3333, 1.0, 0.3454], ["N", 0.1667, 0.1667, 0.3454], ["N", 0.3333, 0.5, 0.3454], ["N", 0.5, 0.8333, 0.3454], ["N", 0.5, 0.3333, 0.3454], ["N", 0.6667, 0.6667, 0.3454], ["N", 0.8333, 1.0, 0.3454], ["N", 0.6667, 0.1667, 0.3454], ["N", 0.8333, 0.5, 0.3454], ["N", 0.0, 0.8333, 0.3454], ["N", 1.0, 0.3333, 0.3454], ["H", 0.3333, 1.0, 0.3247], ["H", 0.1667, 0.1667, 0.3247], ["H", 0.3333, 0.5, 0.3247], ["H", 0.5, 0.8333, 0.3247], ["H", 0.6667, 0.6667, 0.3247], ["H", 0.6667, 0.1667, 0.3247], ["H", 0.8333, 0.5, 0.3247], ["H", 0.0, 0.8333, 0.3247], ["H", 1.0, 0.3333, 0.3247], ["Ga", 0.0021, 0.5168, 0.9983], ["Ga", 0.1784, 0.84, 0.0012], ["Ga", 0.0001, 0.9995, 0.9962], ["Ga", 0.1648, 0.339, 0.9974], ["Ga", 0.3359, 0.6668, 0.0018], ["Ga", 0.3376, 0.1801, 0.998], ["Ga", 0.5005, 0.5041, 0.0037], ["Ga", 0.667, 0.8372, 0.003], ["Ga", 0.502, 0.0013, 0.0025], ["Ga", 0.6661, 0.3208, 0.9994], ["Ga", 0.8262, 0.6665, 0.0], ["Ga", 0.8421, 0.1679, 0.0006], ["N", 0.1712, 0.67, 0.0138], ["N", 0.3378, 0.0125, 0.0126], ["N", 0.1659, 0.1698, 0.0109], ["N", 0.3327, 0.4995, 0.0148], ["N", 0.4985, 0.8342, 0.0144], ["N", 0.507, 0.3375, 0.0129], ["N", 0.6647, 0.6693, 0.0152], ["N", 0.8391, 0.0008, 0.0135], ["N", 0.6733, 0.1624, 0.0145], ["N", 0.8269, 0.4978, 0.0117], ["N", 0.0018, 0.833, 0.011], ["N", 0.0012, 0.3452, 0.0118], ["Ga", 0.1667, 0.6661, 0.053], ["Ga", 0.3337, 0.0025, 0.0525], ["Ga", 0.1663, 0.1672, 0.0512], ["Ga", 0.3322, 0.4992, 0.0534], ["Ga", 0.4996, 0.8331, 0.0535], ["Ga", 0.501, 0.3331, 0.0526], ["Ga", 0.6665, 0.6668, 0.0539], ["Ga", 0.8352, 0.0008, 0.0527], ["Ga", 0.6684, 0.1664, 0.0533], ["Ga", 0.8323, 0.4992, 0.0519], ["Ga", 0.9998, 0.8342, 0.0516], ["Ga", 0.0009, 0.3358, 0.0517], ["N", 0.0, 0.5, 0.0657], ["N", 0.1667, 0.8333, 0.0657], ["N", 0.0, 0.0, 0.0657], ["N", 0.1667, 0.3333, 0.0657], ["N", 0.3333, 0.6667, 0.0657], ["N", 0.3333, 0.1667, 0.0657], ["N", 0.5, 0.5, 0.0657], ["N", 0.6667, 0.8333, 0.0657], ["N", 0.5, 0.0, 0.0657], ["N", 0.6667, 0.3333, 0.0657], ["N", 0.8333, 0.6667, 0.0657], ["N", 0.8333, 0.1667, 0.0657], ["Ga", 0.0, 0.5, 0.1053], ["Ga", 0.1667, 0.8333, 0.1053], ["Ga", 0.0, 0.0, 0.1053], ["Ga", 0.1667, 0.3333, 0.1053], ["Ga", 0.3333, 0.6667, 0.1053], ["Ga", 0.3333, 0.1667, 0.1053], ["Ga", 0.5, 0.5, 0.1053], ["Ga", 0.6667, 0.8333, 0.1053], ["Ga", 0.5, 0.0, 0.1053], ["Ga", 0.6667, 0.3333, 0.1053], ["Ga", 0.8333, 0.6667, 0.1053], ["Ga", 0.8333, 0.1667, 0.1053], ["N", 0.1667, 0.6667, 0.1183], ["N", 0.3333, 1.0, 0.1183], ["N", 0.1667, 0.1667, 0.1183], ["N", 0.3333, 0.5, 0.1183], ["N", 0.5, 0.8333, 0.1183], ["N", 0.5, 0.3333, 0.1183], ["N", 0.6667, 0.6667, 0.1183], ["N", 0.8333, 1.0, 0.1183], ["N", 0.6667, 0.1667, 0.1183], ["N", 0.8333, 0.5, 0.1183], ["N", 0.0, 0.8333, 0.1183], ["N", 1.0, 0.3333, 0.1183], ["Ga", 0.1667, 0.6667, 0.158], ["Ga", 0.3333, 1.0, 0.158], ["Ga", 0.1667, 0.1667, 0.158], ["Ga", 0.3333, 0.5, 0.158], ["Ga", 0.5, 0.8333, 0.158], ["Ga", 0.5, 0.3333, 0.158], ["Ga", 0.6667, 0.6667, 0.158], ["Ga", 0.8333, 1.0, 0.158], ["Ga", 0.6667, 0.1667, 0.158], ["Ga", 0.8333, 0.5, 0.158], ["Ga", 0.0, 0.8333, 0.158], ["Ga", 1.0, 0.3333, 0.158], ["N", 0.0, 0.5, 0.171], ["N", 0.1667, 0.8333, 0.171], ["N", 0.0, 0.0, 0.171], ["N", 0.1667, 0.3333, 0.171], ["N", 0.3333, 0.6667, 0.171], ["N", 0.3333, 0.1667, 0.171], ["N", 0.5, 0.5, 0.171], ["N", 0.6667, 0.8333, 0.171], ["N", 0.5, 0.0, 0.171], ["N", 0.6667, 0.3333, 0.171], ["N", 0.8333, 0.6667, 0.171], ["N", 0.8333, 0.1667, 0.171], ["Ga", 0.0, 0.5, 0.2107], ["Ga", 0.1667, 0.8333, 0.2107], ["Ga", 0.0, 0.0, 0.2107], ["Ga", 0.1667, 0.3333, 0.2107], ["Ga", 0.3333, 0.6667, 0.2107], ["Ga", 0.3333, 0.1667, 0.2107], ["Ga", 0.5, 0.5, 0.2107], ["Ga", 0.6667, 0.8333, 0.2107], ["Ga", 0.5, 0.0, 0.2107], ["Ga", 0.6667, 0.3333, 0.2107], ["Ga", 0.8333, 0.6667, 0.2107], ["Ga", 0.8333, 0.1667, 0.2107], ["N", 0.1667, 0.6667, 0.2237], ["N", 0.3333, 1.0, 0.2237], ["N", 0.1667, 0.1667, 0.2237], ["N", 0.3333, 0.5, 0.2237], ["N", 0.5, 0.8333, 0.2237], ["N", 0.5, 0.3333, 0.2237], ["N", 0.6667, 0.6667, 0.2237], ["N", 0.8333, 1.0, 0.2237], ["N", 0.6667, 0.1667, 0.2237], ["N", 0.8333, 0.5, 0.2237], ["N", 0.0, 0.8333, 0.2237], ["N", 1.0, 0.3333, 0.2237], ["H", 0.3333, 1.0, 0.2444], ["H", 0.1667, 0.1667, 0.2444], ["H", 0.3333, 0.5, 0.2444], ["H", 0.5, 0.8333, 0.2444], ["H", 0.6667, 0.6667, 0.2444], ["H", 0.6667, 0.1667, 0.2444], ["H", 0.8333, 0.5, 0.2444], ["H", 0.0, 0.8333, 0.2444], ["H", 1.0, 0.3333, 0.2444], ["O", 0.8165, 0.0503, 0.8564], ["O", 0.3154, 0.7658, 0.6975], ["B", 0.6856, 0.1978, 0.908], ["O", 0.2065, 0.82, 0.9645], ["B", 0.262, 0.6106, 0.8494], ["O", 0.1106, 0.1269, 0.7769], ["O", 0.2839, 0.5414, 0.6842], ["B", 0.1719, 0.034, 0.6169], ["O", 0.2497, 0.2226, 0.6673], ["O", 0.3697, 0.087, 0.7825], ["O", 0.9873, 0.5993, 0.9644], ["O", 0.2798, 0.7286, 0.9075], ["B", 0.4887, 0.2988, 0.7258], ["O", 0.5021, 0.9996, 0.707], ["O", 0.2268, 0.5452, 0.8747], ["O", 0.7954, 0.0288, 0.8082], ["Mg", 0.5608, 0.4287, 0.7822], ["O", 0.6612, 0.5335, 0.6927], ["B", 0.8027, 0.1884, 0.7442], ["N", 0.1935, 0.3998, 0.9612], ["B", 0.2439, 0.4185, 0.8196], ["Mg", 0.0397, 0.3599, 0.9355], ["Mg", 0.5119, 0.7016, 0.6325], ["O", 0.8245, 0.7754, 0.6797], ["N", 0.5818, 0.4261, 0.7394], ["O", 0.6887, 0.7296, 0.9257], ["B", 0.3607, 0.1774, 0.7653], ["B", 0.8362, 0.004, 0.8312], ["O", 0.549, 0.2237, 0.8622], ["Mg", 0.9142, 0.0527, 0.7784], ["O", 0.7552, 0.6676, 0.9654], ["B", 0.1379, 0.2219, 0.6809], ["O", 0.3128, 0.9682, 0.6814], ["N", 0.0558, 0.5052, 0.9092], ["O", 0.6951, 0.3259, 0.9082], ["O", 0.1969, 0.3585, 0.7952], ["O", 0.1551, 0.7796, 0.8007], ["B", 0.4632, 0.1506, 0.8048], ["Mg", 0.1144, 0.6759, 0.714], ["B", 0.9755, 0.5192, 0.6276], ["B", 0.1559, 0.0823, 0.663], ["O", 0.3712, 0.9872, 0.8719], ["O", 0.1628, 0.3488, 0.6042], ["O", 0.2879, 0.838, 0.6428], ["B", 0.4669, 0.3737, 0.9533], ["O", 0.4922, 0.0251, 0.6036], ["B", 0.9634, 0.544, 0.9034], ["O", 0.9102, 0.9299, 0.8333], ["N", 0.9982, 0.0125, 0.9572], ["B", 0.6983, 0.7427, 0.9541], ["O", 0.4325, 0.0552, 0.826], ["O", 0.8094, 0.2664, 0.6565], ["O", 0.796, 0.0422, 0.6461], ["B", 0.2476, 0.2388, 0.8477], ["B", 0.0715, 0.7365, 0.9562], ["O", 0.8989, 0.1723, 0.9646], ["B", 0.8395, 0.8052, 0.7399], ["Mg", 0.4078, 0.8115, 0.9394], ["O", 0.9293, 0.8911, 0.7199], ["Mg", 0.8178, 0.6474, 0.9293], ["B", 0.3828, 0.9116, 0.6947], ["B", 0.6704, 0.6155, 0.6191], ["O", 0.3235, 0.2055, 0.8656], ["O", 0.9614, 0.6042, 0.6418], ["O", 0.9033, 0.1998, 0.757], ["B", 0.2589, 0.9295, 0.6562], ["Mg", 0.8293, 0.9611, 0.6834], ["O", 0.2361, 0.5328, 0.8263], ["O", 0.0069, 0.7999, 0.9425], ["O", 0.1111, 0.3074, 0.6942], ["N", 0.1665, 0.981, 0.6458], ["O", 0.5688, 0.1448, 0.6445], ["B", 0.0548, 0.9499, 0.9376], ["O", 0.0062, 0.2657, 0.6399], ["B", 0.7538, 0.0066, 0.6186], ["B", 0.3626, 0.6857, 0.6823], ["O", 0.9648, 0.1647, 0.9217], ["B", 0.5617, 0.1499, 0.6164], ["B", 0.6374, 0.0469, 0.7135], ["B", 0.7237, 0.7375, 0.7802], ["B", 0.1533, 0.4531, 0.6957], ["B", 0.8674, 0.1935, 0.6464], ["O", 0.2914, 0.1271, 0.6055], ["O", 0.5458, 0.5771, 0.6042], ["N", 0.8106, 0.8471, 0.7647], ["B", 0.1486, 0.7599, 0.7757], ["O", 0.0376, 0.0719, 0.6765], ["O", 0.3861, 0.2428, 0.9619], ["O", 0.6325, 0.2812, 0.6052], ["N", 0.7729, 0.1575, 0.893], ["O", 0.8833, 0.5924, 0.899], ["O", 0.1568, 0.7943, 0.6036], ["O", 0.6627, 0.8286, 0.966], ["B", 0.6063, 0.39, 0.6839], ["O", 0.546, 0.8255, 0.9096], ["O", 0.642, 0.6259, 0.792], ["O", 0.0689, 0.4897, 0.7065], ["O", 0.5599, 0.2841, 0.8041], ["N", 0.0052, 0.4465, 0.6093], ["O", 0.3871, 0.1804, 0.7381], ["O", 0.3691, 0.6513, 0.9643], ["B", 0.0606, 0.3537, 0.6177], ["B", 0.1951, 0.6001, 0.8972], ["O", 0.6758, 0.8717, 0.6093], ["B", 0.7157, 0.6456, 0.6714], ["O", 0.4529, 0.4886, 0.9639], ["O", 0.0377, 0.9727, 0.6059], ["O", 0.8009, 0.6645, 0.6059], ["B", 0.0453, 0.9919, 0.8413], ["Mg", 0.2516, 0.8751, 0.8331], ["O", 0.504, 0.2864, 0.698], ["B", 0.4867, 0.0787, 0.8541], ["B", 0.9541, 0.1076, 0.9489], ["Mg", 0.9843, 0.7812, 0.6273], ["O", 0.35, 0.2915, 0.7758], ["O", 0.5866, 0.0998, 0.9252], ["O", 0.6529, 0.2471, 0.9647], ["B", 0.8438, 0.0912, 0.9058], ["O", 0.7772, 0.6645, 0.7323], ["O", 0.3319, 0.7174, 0.6074], ["O", 0.4747, 0.7505, 0.6668], ["O", 0.1132, 0.925, 0.8495], ["O", 0.5846, 0.4196, 0.9369], ["O", 0.3083, 0.3702, 0.8376], ["O", 0.3163, 0.7492, 0.8479], ["Mg", 0.4318, 0.8512, 0.8795], ["O", 0.5911, 0.0303, 0.857], ["O", 0.1151, 0.1404, 0.8416], ["O", 0.1368, 0.736, 0.7507], ["N", 0.6534, 0.621, 0.6468], ["B", 0.581, 0.1197, 0.9527], ["B", 0.595, 0.3622, 0.9126], ["O", 0.0217, 0.7597, 0.6955], ["O", 0.7974, 0.9506, 0.9072], ["O", 0.7226, 0.0042, 0.7057], ["B", 0.6706, 0.5412, 0.7245], ["B", 0.6815, 0.2582, 0.6552], ["B", 0.466, 0.2677, 0.8719], ["B", 0.3291, 0.5107, 0.9612], ["B", 0.2633, 0.7848, 0.6171], ["B", 0.2105, 0.253, 0.7828], ["O", 0.8021, 0.1246, 0.6036], ["O", 0.6806, 0.3742, 0.6644], ["O", 0.1314, 0.0084, 0.9164], ["O", 0.5009, 0.9914, 0.9652], ["B", 0.9343, 0.8022, 0.6997], ["O", 0.5061, 0.3593, 0.8934], ["Mg", 0.2149, 0.0072, 0.883], ["B", 0.6703, 0.8376, 0.913], ["B", 0.7241, 0.0845, 0.8666], ["O", 0.6901, 0.1661, 0.7318]]}, "definitions": "The barrier for holes is the channel's valence edge less the insulator's, and that for electrons is the insulator's conduction edge less the channel's. By our own rule, the glass's valence edge passes over one filled level for every 20 anions, which in oxides usually puts it 0.2 to 0.7 eV under the highest, and with nitrogen can put it further. Its conduction edge passes over up to as many empty levels that are spread over fewer than ten atoms.", "run_times": ["r²SCAN and HSE06 on the channel's crystal (4 atoms): 11 s on 16 vCPUs (Intel Xeon).", "melt, quench and vibrations of the glass with PET-MAD, 6 runs (140 atoms): 2,508 to 3,139 s each on 4 vCPUs (AMD EPYC).", "r²SCAN relaxation of the glass in the DFT code, 6 runs (140 atoms): 161 to 711 s each on 16 vCPUs (AMD EPYC, Intel Xeon).", "levels of the glass in the DFT code, once with HSE06 and twice with dielectric-dependent PBE0, 6 runs (140 atoms): 285 to 620 s each on 16 vCPUs (AMD EPYC, Intel Xeon).", "melt and quench of the insulator on the channel with PET-MAD, 10 runs (319 atoms): 1,240 to 3,210 s each on 16 vCPUs (AMD EPYC, Intel Xeon).", "r²SCAN relaxation of the stack in the DFT code, 10 runs (409 atoms): 488 to 840 s each on 16 vCPUs (AMD EPYC)."]}